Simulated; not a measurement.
{"formula": "Li2PdH5", "space_group": "Cmcm", "property": "optical response and colour of a metal", "method": {"name": "r²SCAN", "program": "dft", "known_error": "In our tests on 21 metals, its reflectance near 633 nm missed the measured one by 4 percentage points in the median, but by 19 to 28 in copper, TiN and AuAl₂, and in an earlier test by 38 in VN."}, "notes": ["The spectrum is that of independent particles, without local fields or spin–orbit coupling. The free electrons' damping isn't calculated, but taken as 0.1 eV. The transitions between bands are smeared by 0.1 eV, and their lifetimes, which would smooth peaks and dips, are left out.", "The lowest plasmon is taken as the first energy at which ε₁ rises through zero with an ε₂ under 2, or under 5 if that zero is sharp. The strongest peak of energy loss can lie far higher."], "caution": "Some of these results are doubtful; see the notes after them.", "values": {"unscreened_plasma_energy_of_free_electrons_eV": 4.13, "least_unscreened_plasma_energy_over_polarisations_eV": 0.38, "polarisation_of_plasmon_and_onset": "along a", "lowest_plasmon_eV": 3.97, "interband_onset_eV": null, "width_of_clear_window_above_plasmon_eV": 0.75, "reflectance_percent": {"450 nm": 41, "550 nm": 41, "633 nm": 41, "650 nm": 41}, "permittivity_at_633_nm": {"ε1": -0.03, "ε2": 0.62}, "interband_ε2": {"0.5 eV": 0.59, "0.75 eV": 0.45, "1 eV": 0.4, "1.25 eV": 0.43, "1.5 eV": 0.44, "2 eV": 0.39, "3 eV": 0.44, "5 eV": 6.0}, "plasmonic_quality_−ε1/ε2_at_633_nm": 0.04, "colour_CIELAB": {"L*": 70, "a*": 0, "b*": 0, "C*": 0}, "sunlight_absorbed_by_an_opaque_piece_percent": 59, "daylight_through_a_10_nm_film_percent": 72, "width_of_hyperbolic_range_eV": 3.54, "absorption_of_a_small_sphere_in_water_um2_per_um3": {"400 to 700 nm": 42, "700 to 1350 nm": 0.79}, "mean_interband_ε2_from_800_to_2500_nm": 0.45}, "structure": {"cell": {"a": 3.705, "b": 9.13, "c": 8.584}, "sites": [["Li", "8f", 0, 0.1518, 0.0815], ["Pd", "4c", 0, 0.819, 0.25], ["H", "4c", 0, 0.3183, 0.25], ["H", "8f", 0, 0.0538, 0.6181], ["H", "8f", 0, 0.3051, 0.6123]], "relaxed_in": "r²SCAN", "starting_structure": "a calculated one from the Alexandria database"}, "ground_state": {"method": "r²SCAN", "program": "dft", "energy_above_hull_meV_per_atom": 51, "magnetic_order": "none"}, "notes_on_the_results": {"notes": ["A reflectance is a flat surface's at normal incidence, and the colour is that of its mirror reflection in daylight. They and ε are means over polarisations. The film is free-standing, and the sunlight is AM1.5G. The sphere is far smaller than the wavelength, and a value for a range is a mean over photon energy.", "The crystal is so anisotropic that the film is calculated from the whole tensor of ε, and not from its mean. The film's value is the daylight that passes through flat grains which are much wider than the wavelength, averaged over all their orientations, for unpolarised light that falls face on. A single crystal 10 nm thick would pass 48 to 91%, depending on its orientation. A film whose grains are far smaller than its thickness would pass 64%, by Bruggeman's effective medium. We haven't tested either model of the grains against a measured film, and grains of a size between them can give a value outside both.", "The free electrons' plasma energy is 4.13 eV (7.1 along a, 0.4 along b and 0.6 along c). The plasmon is given for light polarised along a, where the crystal conducts best. With the transitions between bands, the lowest plasmon lies at 3.97 eV, where that polarisation's ε₁ rises through zero and ε₂, with the free electrons' part, is 0.57. By axis, the lowest plasmons are: 3.97 eV along a, none under 8 eV (a zero at 0.15 eV is too damped) along b and none under 8 eV (a zero at 0.24 eV is too damped) along c.", "Up to 8 eV, the mean ε₂ of the transitions between bands has a local peak of 7.3 at 4.6 eV. For light polarised along a, the ε₂ of the transitions between bands is already over 1 at 0.3 eV, the lowest energy that is looked at, so no onset is given. But it falls under 1 higher up. Counting only energies below 5 eV, it stays there longest from 0.62 eV, and that stretch ends at 4.72 eV. It stays under 1 from the plasmon up to 4.72 eV, which is a clear window of 0.75 eV.", "At 633 nm, by axis, ε is −11 + 1.2i along a, 4.8 + 0.16i along b and 5.6 + 0.47i along c. Depending on the polarisation, it reflects 94% along a, 14% along b and 17% along c, a contrast of 80 points.", "Between 0.5 and 5 eV, a small sphere of it in water absorbs with its most prominent peak at 2.91 eV, where its cross-section for each volume is 173 μm² per μm³ and ε is −3.5 + 0.60i for the polarisation that absorbs most. The sphere's plasmon needs ε₁ near −3.5 and a small ε₂.", "From 0.3 eV, the lowest energy that is looked at, to 3.84 eV the crystal is hyperbolic: ε₁ is negative for one polarisation and positive for another, and in both larger in size than ε₂. The loss matters least at 1.42 eV, where ε is −22 + 2.4i along a, 4.6 + 0.17i along b and 5.4 + 0.59i along c. Its upper end is set by the negative ε₁, and just beyond it ε is −0.36 + 0.38i along a.", "Its free electrons move almost only along one direction. Such a metal often opens a gap by a Peierls distortion, which needs a larger cell or less symmetry than the relaxation allows."]}, "run_times": {"this_property": ["r²SCAN single point with independent-particle optics (16 atoms, 432 k-points, 216-point k-mesh for the optics, 91 bands, k·p interpolation between the k-points): 1.8 min on 4 vCPUs (Intel Xeon)."]}}